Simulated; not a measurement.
{"formula": "Ir5In6", "space_group": "Immm", "property": "Mössbauer parameters", "of": {"nucleus": "193Ir"}, "method": {"name": "r²SCAN", "program": "dft", "known_error": "These runs use's own PAW data, which differ from the ground state's."}, "notes": ["Spin–orbit coupling is left out, which can move the gradients at and beside Ir and In. In our tests it moved some heavy elements' by next to nothing, and Bi's in Bi₂Se₃ by over half.", "Where the asymmetry is near 1, the signs and Vzz's axis say little."], "caution": "Some of these results are doubtful; see the notes after them.", "structure": {"cell": {"a": 4.578, "b": 6.254, "c": 13.741}, "sites": [["Ir", "2a", 0, 0, 0], ["Ir", "4i", 0, 0, 0.3288], ["Ir", "4j", 0.5, 0, 0.1624], ["In", "4h", 0, 0.236, 0.5], ["In", "8l", 0, 0.2575, 0.1626]], "relaxed_in": "r²SCAN", "starting_structure": "a guess, made by putting other elements into a known structure and scaling its cell"}, "values": {"sites": {"Ir1": {"isomer_shift_mm_per_s": -1.04, "quadrupole_splitting_mm_per_s": 0.6, "Vzz_1e21_V_per_m2": 3.82, "asymmetry": 0.38, "Vzz_axis": "along b"}, "Ir2": {"isomer_shift_mm_per_s": -1.12, "quadrupole_splitting_mm_per_s": -0.27, "Vzz_1e21_V_per_m2": -1.64, "asymmetry": 0.65, "Vzz_axis": "along a"}, "Ir3": {"isomer_shift_mm_per_s": -1.96, "quadrupole_splitting_mm_per_s": -0.16, "Vzz_1e21_V_per_m2": -0.93, "asymmetry": 0.94, "Vzz_axis": "along a"}}, "mean_isomer_shift_mm_per_s": -1.44}, "ground_state": {"method": "r²SCAN", "program": "dft", "energy_above_hull_meV_per_atom": 41, "magnetic_order": "none"}, "notes_on_the_results": {"notes": ["The parameters are for atoms at rest. Velocities are for the γ ray of 73 keV. The splitting has the sign of eQVzz, for the ground level's tabulated quadrupole moment Q of +751 mb (Stone, IAEA, INDC(NDS)-0833, 2021). A site's number counts its element's sites in the structure's order.", "At Ir1, a coarser mesh of k-points changes the quadrupole splitting by 0.03 mm/s.", "At Ir2, a coarser mesh of k-points changes the quadrupole splitting by 0.02 mm/s.", "At Ir3, a coarser mesh of k-points changes the quadrupole splitting by 0.03 mm/s.", "By Löwdin's projections in the DFT code, Ir1's d orbitals hold 8.31 electrons, and dxy + dx²−y² − (dxz + dyz)/2 − dz² is −0.08, with z along the axis of Vzz; Ir2's d orbitals hold 8.27 electrons, and dxy + dx²−y² − (dxz + dyz)/2 − dz² is −0.04, with z along the axis of Vzz; Ir3's d orbitals hold 8.24 electrons, and dxy + dx²−y² − (dxz + dyz)/2 − dz² is −0.04, with z along the axis of Vzz. These counts move charge from anions to cations, so they compare only between sites with like neighbours, and to about 0.03 electron. A positive imbalance makes Vzz more positive, but uneven p orbitals, which aren't counted, often outweigh it.", "The isomer shift is against Ir metal, from the density at the nucleus by a straight line that is fitted to the measured shifts of 7 sites. So few sites make the known error itself unsure, and five of them are complex ions, which we calculated in salts of our own choice."]}, "run_times": {"this_property": ["r²SCAN single point with electric field gradients (11 atoms, 960 k-points): 80 s on 4 vCPUs (Intel Xeon).", "r²SCAN single point with electric field gradients on a coarser k-mesh as a check (11 atoms, 480 k-points): 46 s on 4 vCPUs (Intel Xeon).", "r²SCAN single point (11 atoms, 480 k-points): 55 s on 4 vCPUs (AMD EPYC).", "Together these used 12 vCPU-minutes."]}}